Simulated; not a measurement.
{"formula": "GeTe2", "space_group": "C2/c", "property": "plasma frequency and Fermi velocity", "method": {"name": "r²SCAN+rVV10", "program": "The DFT code and BoltzTraP2 26.3.1", "known_error": "In our tests on 28 metals, its plasma frequencies missed the measured ones by 13% in the median and were mostly too high, most of all in the magnets Fe and FeSn, at 1.7 and 2.6 times the measured."}, "notes": ["BoltzTraP2 interpolated the bands from 744 irreducible k-points. The sums over the Fermi surface are at 300 K, without spin–orbit coupling. The plasma frequency is Drude's, unscreened. All electrons are taken to have one mean free path λ, which isn't calculated. Correlations that make electrons heavier are left out."], "caution": "Some of these results are doubtful; see the notes after them.", "values": {"plasma_frequency_eV": 0.84, "rms_fermi_velocity_1e5_m_per_s": 3.48, "resistivity_times_mean_free_path_1e-16_ohm_m2": 253, "lowest_plasma_frequency_eV": 0.7, "highest_plasma_frequency_eV": 1.04, "resistivity_times_mean_free_path_along_best_axis_1e-16_ohm_m2": 168, "resistivity_times_mean_free_path_along_worst_axis_1e-16_ohm_m2": 354}, "structure": {"cell": {"a": 11.08, "b": 6.756, "c": 6.626, "beta": 122.22}, "sites": [["Ge", "4e", 0, -0.0011, 0.25], ["Te", "8f", 0.1389, 0.2271, 0.6222]], "relaxed_in": "r²SCAN+rVV10", "starting_structure": "a calculated one from the Alexandria database"}, "ground_state": {"method": "r²SCAN+rVV10", "program": "dft", "energy_above_hull_meV_per_atom": 60, "magnetic_order": "none"}, "notes_on_the_results": {"notes": ["The plasma frequency is 1.04 eV at 10° from a, 0.75 at 10° from the normal to the ab plane and 0.70 along b, with a root mean square of 0.84. On their own k-mesh, these sums have 0.079 states per eV and atom at the Fermi level.", "The resistivity times λ is 168 × 10⁻¹⁶ Ω m² at 11° from a, 322 at 11° from the normal to the ab plane and 354 along b, with a harmonic mean of 253.", "In this method it has few carriers, whose number rests on a slight overlap of the bands, so these figures are only rough.", "The remaining notes are on the crystal's structure and ground state.", "Another structure of this formula, one built by analogy with a form of GeSe₂, in space group I-42d, whose strongest bonds, judged by their lengths, form a three-dimensional network, lies 35 meV per atom below the crystal."]}, "run_times": {"this_property": ["r²SCAN+rVV10 single point with band energies, 5 runs (6 atoms, 6×6×6 k-mesh): from 9 s (bands at 100 k-points) to 16 s (bands at 744 k-points) on 16 vCPUs (AMD EPYC), summing to 57 s.", "BoltzTraP2, band interpolation and Boltzmann transport, 3 runs (6 atoms, 3 bands): from 2 s (100 irreducible k-points) to 4 s (744 irreducible k-points) on 4 vCPUs (Intel Xeon), summing to 9 s.", "Together these used 16 vCPU-minutes."]}}